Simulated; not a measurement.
{"formula": "SrLa4Mg5", "space_group": "P4/mmm", "property": "Bader charges", "method": {"name": "r²SCAN, with Bader's analysis of the density", "program": "our DFT code", "known_error": "In our tests on over 100 crystals, our DFT code's and VASP's mean charges of an element differed by 0.01 e in the median, and by about 0.3 e at most, in perchlorates, where our DFT code's match a calculation with all the electrons."}, "notes": ["Sites are numbered by element in the order of the structure's list, and are given only where an element's atoms differ by 0.05 e or more.", "A Bader charge is not an oxidation state: in a salt it's usually smaller, and in an alloy it also counts how the atoms share the space.", "Our own script averages the atoms' charges, and gives any maximum of the density on a bond between two like atoms of a non-metal or metalloid to those atoms.", "Electrons between the atoms, as in an electride, count as an atom's unless the density has a maximum there."], "caution": "The crystal's structure or ground state is in some doubt; see the notes after the results.", "values": {"mean_charges_e": {"Sr": 1.13, "La": 0.64, "Mg": -0.74}, "charges_of_unlike_sites_e": {"Mg1": -0.65, "Mg2": -0.91, "Mg3": -0.61}, "mean_basin_volumes_Å3": {"Sr": 25.1, "La": 33.3, "Mg": 33.5}}, "structure": {"cell": {"a": 4.025, "c": 20.12}, "sites": [["Sr", "1a", 0, 0, 0], ["La", "2g", 0, 0, 0.2084], ["La", "2g", 0, 0, 0.4016], ["Mg", "1d", 0.5, 0.5, 0.5], ["Mg", "2h", 0.5, 0.5, 0.1116], ["Mg", "2h", 0.5, 0.5, 0.3047]], "relaxed_in": "r²SCAN", "starting_structure": "a calculated one from the Alexandria database"}, "ground_state": {"method": "r²SCAN", "program": "our DFT code", "energy_above_hull_meV_per_atom": 13, "magnetic_order": "ferrimagnetic", "kind_of_order_is_decided_in_this_method": false}, "notes_on_the_results": {"notes": ["The remaining notes are on the crystal's structure and ground state.", "The magnetic order is undecided, since the lowest states are too close to rank with confidence. DFT often gives a metal weak moments that the real one lacks, so this one's may not be real."]}, "run_times": {"this_property": ["Our DFT code, r²SCAN single point with Bader charges (10 atoms, 288 k-points, spin-polarised): 40 s on 16 vCPUs (AMD EPYC)."]}}